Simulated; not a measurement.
{"formula": "SrZnTi2O6", "space_group": "C2/c", "property": "orbital make-up of the electronic states", "method": {"name": "r²SCAN, with Löwdin's projections of the states", "program": "our DFT code", "known_error": "In our tests on 61 crystals, our DFT code and VASP agreed within 0.05 eV on a centre and 1 point on a share nine times in ten, but another choice of orbitals often changes a share by 10 to 60% of itself, and typically moves a centre by 0.1 eV, or by 0.3 for an early metal's d and 0.7 for a metal's p."}, "notes": ["Our DFT code projects the states on free atoms' orbitals, made orthogonal by Löwdin's method, and our own script averages over energy, so counts and shares are approximate.", "A shell's centre is the mean energy of the middle 80% of its filled states, over all its element's atoms, and its marks are the means around their 10% and 90% points. Its count includes its share of the bonds, so a formally empty shell has one too.", "What a shell has below the lowest energy that is counted, as in the 2s bands of N, O and F, is left out, so its count can be short.", "In our tests against measurement (in arXiv:1505.05245 and arXiv:2007.11150), r²SCAN put the d states of Zn and Cd 1.6 to 3.2 eV too high.", "Energies are from the valence-band top, and states are counted down to −12 eV, or −17 for Zn 3d. A shell may have gaps between its marks, so its centre is a mean and needn't be a level. Weight in a distant band can pull a mark far out, and the centre too.", "The shares of the highest filled and the lowest empty state are means over any states that are degenerate with them. Those within 0.3 eV can differ, since a flatter band nearby can outweigh that state.", "The rest of the states lies in shells that aren't named, such as most elements' outer s, or in no orbital, as between the atoms. Most metals' empty p shells aren't projected on, so their neighbours' counts and shares take in part of that weight.", "The empty d shell of Sr is projected on for the shares, and not for the counts.", "The d shell of Sr is wide enough to take in part of the neighbours' states, so its weight in the filled states can be too high.", "The remaining notes are on the crystal's structure and ground state.", "In a wide-gap oxide of Ti, V, Nb, Ta, Mo or W, the gap in r²SCAN is typically 0 to 15% below the measured edge of absorption, by our tests."], "values": {"filled_shells": {"Zn 3d": {"electrons_per_atom": 9.9, "centre_eV": -4.19, "lower_mark_eV": -4.8, "upper_mark_eV": -1.5}, "Ti 3d": {"electrons_per_atom": 2.0, "centre_eV": -2.77, "lower_mark_eV": -4.1, "upper_mark_eV": -1.1}, "O 2p": {"electrons_per_atom": 5.0, "centre_eV": -2.06, "lower_mark_eV": -4.1, "upper_mark_eV": -0.5}}, "shares_within_0.3_eV_of_the_valence_band_top_percent": {"O 2p": 88, "Zn 3d": 8, "Ti 3d": 1, "Sr 4d": 1, "the rest": 2}, "shares_within_0.3_eV_of_the_conduction_band_bottom_percent": {"Ti 3d": 81, "O 2p": 13, "Sr 4d": 1, "the rest": 4}, "shares_of_the_highest_filled_state_percent": {"O 2p": 88, "Zn 3d": 9, "Ti 3d": 1, "the rest": 2}, "shares_of_the_lowest_empty_state_percent": {"Ti 3d": 82, "O 2p": 12, "Sr 4d": 2, "the rest": 4}}, "structure": {"cell": {"a": 9.247, "b": 11.028, "c": 6.262, "beta": 114.74}, "sites": [["Sr", "4e", 0, 0.1061, 0.25], ["Zn", "4e", 0, 0.7973, 0.25], ["Ti", "8f", 0.146, 0.4212, 0.1734], ["O", "8f", 0.0958, 0.2713, 0.06], ["O", "8f", 0.1181, 0.4558, 0.4535], ["O", "8f", 0.1379, 0.0808, 0.6889]], "relaxed_in": "r²SCAN", "starting_structure": "a calculated one from the Alexandria database"}, "ground_state": {"method": "r²SCAN", "program": "our DFT code", "energy_above_hull_meV_per_atom": 69, "magnetic_order": "none"}, "run_times": {"this_property": ["Our DFT code, r²SCAN single point with density of states, 2 runs (20 atoms, 80 k-points, 810-point k-mesh for the density of states): 46 to 50 s each on 16 vCPUs (AMD EPYC).", "Of these, the runs added for the analysis of the shells (methods run: r²SCAN) used 13 vCPU-minutes.", "Of these, the runs added for the analysis of the band edges (methods run: r²SCAN) used 12 vCPU-minutes.", "A calculation may also rest on runs that weren't added for it."]}}